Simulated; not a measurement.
{"formula": "CdP4", "space_group": "P2_1/c", "property": "relaxed structure and ground state", "method": {"name": "PBEsol", "program": "dft", "in_general": "The crystal is relaxed with density functional theory in a plane-wave PAW code, using PBEsol, a GGA functional, with spin. DFT starts from a learned potential's guess (PET-MAD or PET-OMat) where that lies near the starting structure, and from the starting structure too where the guess goes far. A few collinear magnetic orders are tried wherever a moment survives, and the relaxation keeps the starting symmetry unless such an order lowers it. All this is at 0 K, for perfectly ordered crystals, without zero-point energy, spin–orbit coupling, a Hubbard U or long-range dispersion forces."}, "values": {"volume_Å3_per_atom": 20.07, "density_g_per_cm3": 3.91, "formation_energy_eV_per_atom": -0.082, "band_gap_eV": 0.16, "least_direct_gap_eV": 0.34, "magnetic_order": "none"}, "structure": {"cell": {"a": 5.225, "b": 5.12, "c": 7.597, "beta": 99.15}, "sites": [["Cd", "2a", 0, 0, 0], ["P", "4e", 0.2584, 0.2115, 0.7529], ["P", "4e", 0.3959, 0.6055, 0.0989]], "relaxed_in": "PBEsol", "starting_structure": "a measured one from the Crystallography Open Database", "before_relaxation": {"space_group": "P2_1/c", "cell": {"a": 5.27, "b": 5.19, "c": 7.66, "beta": 99.47}, "sites": [["Cd", "2a", 0, 0, 0], ["P", "4e", 0.259, 0.205, 0.75], ["P", "4e", 0.398, 0.603, 0.097]]}}, "measured": ["Measured at an unlisted temperature: a = 5.270 Å, b = 5.190 Å, c = 7.660 Å and β = 99.47° (Krebs et al., Zeitschrift für anorganische und allgemeine Chemie 285, 15, 1956; COD 1537549). The relaxed volume is 2.9% smaller. In the measured cell, the relaxed fractional coordinates put every atom within 0.05 Å of its measured place."], "notes_on_the_results": {"notes": ["Relaxed CdP₄: space group P2_1/c, 10 atoms in the primitive cell, 20.07 Å³ per atom, 3.91 g/cm³", "Neighbours: Cd has 6 P (2 at 2.62, 2 at 2.71 and 2 at 2.90 Å) [CdP₆ octahedron, uneven bonds, angles 87 to 93°]. P1 has 2 P at 2.18 and 2.19 Å (106° apart) and 2 Cd at 2.62 and 2.71 Å. P2 has 3 P (1 at 2.18, 1 at 2.19 and 1 at 2.26 Å) and 1 Cd at 2.90 Å.", "Formation energy: −0.082 eV per atom, from hcp Cd (space group P6_3/mmc) and black P (space group Cmce; measured enthalpies usually start from red P or else from white P, which lies higher).", "Magnetism: no moments survive from a start with parallel spins.", "Band gap (PBEsol): 0.16 eV, indirect, from Γ to a point near k = (0.12, 0, −0.21). At their nearest, the two edges' k-points lie 0.21 Å⁻¹ apart. The least direct gap is 0.34 eV, at a point near k = (0.04, 0, −0.01). Here k is in the reciprocal axes of the conventional cell."]}, "run_times": {"this_calculation": ["PBEsol single point, 5 runs (10 atoms): from 4 s (60 k-points, light settings) to 12 s (48 k-points, spin-polarised) on 4 vCPUs, summing to 37 s.", "PBEsol relaxation (10 atoms, 90 k-points, 6 steps): 38 s on 4 vCPUs (Intel Xeon).", "PBEsol single point with band energies (10 atoms, 120 k-points, bands at 199 k-points): 3 s on 16 vCPUs (AMD EPYC).", "PBEsol single point with band energies, 3 runs (10 atoms, 120 k-points): from 5 s to 12 s (both of those: bands at 10 k-points) on 4 vCPUs, summing to 26 s.", "Together these used 7.5 vCPU-minutes."]}}